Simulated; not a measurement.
{"material": "NbC on AlP(110)", "family": "semiconductors under one contact", "design": {"semiconductor": "AlP", "face": "(110)", "contact": "NbC"}, "name": "NbC on AlP(110)", "semiconductor": "AlP", "semiconductor_face": "(110)", "contact": "NbC", "contact_structure": "rock salt", "contact_space_group": "Fm-3m", "spin": "none, so any magnetic order is left out", "terminating_element": null, "segregated_element": null, "method": "Periodic cells of alternating semiconductor and contact, each with two interfaces and its own orientation of the contact, which takes the strain. The learned potential PET-MAD chose each cell's endings and arrangement. Our DFT code then relaxed all but the semiconductor's middle in r²SCAN (PAW, 480 eV). A barrier joins r²SCAN's Fermi level to the bulk's HSE06 band edges through the electrostatic potential in that middle, with spin–orbit coupling in the valence edge. It and the interface energy are means of the cell's two interfaces. The interface energy is against the bulk semiconductor and the strained contact, whose strain energy is the learned potential's, at the chemical potentials given, which are in the middle of any range that is left free, and against the pure element for any added atoms. That with no reservoir has each cell at the potentials that favour it least, of those that the two crystals allow. A relaxation has settled once its forces are under 0.12 eV/Å and the next step promises under 0.03 eV, or once they are under 0.35 eV/Å and two steps have gained under 0.03 eV.", "check_against_measurements": {"summary": "The calculated electron barriers were compared with 84 published values, for cleanly laid metals and a few silicides on 16 semiconductors, and their difference between two semiconductors under one contact was 0.42 eV off (root mean square), or 0.38 eV without two partly finished cases. Diamond, SiC, GaN and ZnO were then set aside, as their barriers had been 0.6 to 1.2 eV off in separate checks of changing the contact, and on the other eleven it was 0.30 eV off, against 0.58 eV for predicting none, with barriers that were 0.16 eV too low on average, and nearly 0.4 eV on ZnS, ZnTe and CdTe. The difference between two contacts on one III–V crystal was worse than predicting none, and so was that between two nitrides or other such compounds on Si or Ge. On Ge, counting a later comparison, six of the seven contacts that were calculated under 0.35 eV measure 0.49 to 0.60. The ordered alloys, InAs, GaSb, AlSb, AlP, BP, BAs, BeTe, CdSe, the polar faces of CdS, compound contacts on any of these but Si and Ge, hole barriers, interface energies and the effect of changing the face are unchecked.", "properties": {"electron barrier": {"bar": "missed, with an error in a change of 0.42 eV, against a bar of 0.40 and 1.50 for predicting no change, once two partly finished cases are counted", "least_change_taken_as_resolved": "0.45 eV"}}, "failed": {"a barrier's change between two contacts on one III–V crystal": "an error in a change of 0.22 eV, against a bar of 0.40 and 0.17 for predicting no change", "a barrier's change between two nitrides or other such compounds on Si or Ge": "an error in a change of 0.36 eV, against a bar of 0.40 and 0.26 for predicting no change"}}, "notes": ["every interface is clean and at 0 K; the search lets the outer 3 to 4 Å of each crystal mix, which for a reactive metal can take up most or all of the contact, as that may be only 11 Å thick", "the search is short and can miss the lowest arrangement, and the barriers have no image lowering or band bending", "the k-mesh is shifted to leave out the zone's centre, so states at a band's very edge aren't sampled; a negative barrier means that the Fermi level lies in the band, and its size is rough", "VASP supplied the band edges' small steps from the k-mesh to the true extrema, and the spin–orbit shift"], "caution": "Some of these results are doubtful; see the notes after them.", "electron_barrier_eV": 0.53, "hole_barrier_eV": 1.73, "hse06_band_gap_eV": 2.26, "interface_energy_J_per_m2": 1.06, "interface_energy_with_no_reservoir_J_per_m2": 1.9, "values_are": "means over the cells", "cells_without_a_result": 0, "barrier_standard_error_eV": 0.2, "barrier_standard_error_is": "from these cells' scatter", "chemical_potentials_against_the_elements_eV": {"Al": -0.75, "P": -0.75, "Nb": -0.69, "C": -0.69}, "cells": [{"contact_face": "(111)", "contact_strains_percent": [-0.3, -2.3], "area_angstrom2": 84.7, "formula": "C50Al58Nb60P62", "electron_barrier_eV": 0.24, "hole_barrier_eV": 2.01, "interface_energy_J_per_m2": 0.85, "k_mesh": [6, 2, 1], "largest_force_eV_per_angstrom": 0.11, "relaxation_settled": true, "thickest_mixed_layer_angstrom": 0.0, "contact_atoms": 110, "contact_atoms_over_3.6_angstrom_from_the_semiconductors": 75, "structure_from_the_learned_potential": {"lattice_angstrom": [[0.0, 5.472, 0.0], [-15.477, 0.0, 0.0], [-1.216, -1.931, 44.395]], "species": ["Nb", "Nb", "Nb", "Nb", "Nb", "Nb", "Nb", "Nb", "Nb", "Nb", "C", "C", "C", "C", "C", "C", "C", "C", "C", "C", "Nb", "Nb", "Nb", "Nb", "Nb", "Nb", "Nb", "Nb", "Nb", "Nb", "P", "P", "P", "P", "P", "Al", "Al", "Al", "P", "Al", "Al", "Al", "Al", "P", "P", "P", "P", "Al", "P", "P", "P", "Al", "Al", "Al", "Al", "Al", "Al", "Al", "P", "P", "P", "P", "Al", "P", "Al", "P", "Al", "P", "Al", "P", "Al", "P", "Al", "P", "Al", "P", "Al", "P", "Al", "P", "Al", "P", "Al", "P", "Al", "P", "Al", "P", "Al", "P", "Al", "P", "Al", "P", "Al", "P", "Al", "P", "Al", "P", "Al", "P", "Al", "P", "Al", "P", "Al", "P", "Al", "P", "Al", "P", "Al", "P", "Al", "P", "Al", "P", "P", "P", "P", "Al", "Al", "P", "Al", "Al", "Al", "Al", "Al", "P", "P", "P", "P", "Al", "P", "P", "P", "Al", "Al", "Al", "Al", "P", "Al", "Al", "Al", "P", "P", "P", "P", "P", "Nb", "Nb", "Nb", "Nb", "Nb", "Nb", "Nb", "Nb", "Nb", "Nb", "C", "C", "C", "C", "C", "C", "C", "C", "C", "C", "Nb", "Nb", "Nb", "Nb", "Nb", "Nb", "Nb", "Nb", "Nb", "Nb", "C", "C", "C", "C", "C", "C", "C", "C", "C", "C", "Nb", "Nb", "Nb", "Nb", "Nb", "Nb", "Nb", "Nb", "Nb", "Nb", "C", "C", "C", "C", "C", "C", "C", "C", "C", "C", "Nb", "Nb", "Nb", "Nb", "Nb", "Nb", "Nb", "Nb", "Nb", "Nb", "C", "C", "C", "C", "C", "C", "C", "C", "C", "C"], "cartesian_positions_angstrom": [[-4.994, 1.28, -18.253], [-6.54, 3.978, -18.245], [-12.733, 3.967, -18.228], [-3.401, 4.022, -18.238], [-1.881, 1.33, -18.229], [-11.141, 1.26, -18.204], [-14.287, 1.271, -18.204], [-0.349, 4.026, -18.213], [-9.63, 3.961, -18.199], [-8.105, 1.267, -18.199], [-4.989, 4.911, -16.979], [-11.17, 4.867, -16.926], [-12.686, 2.181, -16.92], [-6.566, 2.193, -16.926], [-8.077, 4.874, -16.921], [-3.467, 2.234, -16.927], [-14.293, 4.917, -16.889], [-1.882, 4.96, -16.885], [-0.326, 2.21, -16.864], [-9.627, 2.179, -16.842], [-12.71, 0.362, -15.82], [-3.45, 0.406, -15.808], [-6.516, 0.368, -15.806], [-5.007, 3.132, -15.761], [-9.62, 0.329, -15.713], [-14.284, 3.123, -15.69], [-0.406, 0.368, -15.651], [-1.883, 3.071, -15.643], [-11.19, 3.067, -15.586], [-8.063, 3.073, -15.582], [-0.278, 4.133, -13.894], [-12.961, 1.913, -13.824], [-6.275, 1.982, -13.826], [-2.146, 1.282, -13.767], [-9.636, 1.991, -13.678], [-3.261, 4.376, -13.666], [-11.322, 5.498, -13.524], [-7.918, 5.547, -13.515], [-0.034, 3.821, -11.718], [-13.387, 2.748, -11.664], [-5.883, 2.798, -11.635], [-1.983, 2.427, -11.63], [-9.643, 2.916, -11.495], [-11.568, 4.28, -11.517], [-7.729, 4.301, -11.513], [-3.815, 3.945, -11.495], [-13.546, 1.363, -9.746], [-15.454, 5.393, -9.793], [-5.793, 1.395, -9.711], [-1.915, 1.232, -9.652], [-9.662, 1.461, -9.634], [-3.885, 5.438, -9.642], [-11.58, 5.557, -9.569], [-7.74, 5.566, -9.557], [-1.92, 2.707, -7.757], [-13.545, 2.718, -7.762], [-5.797, 2.738, -7.736], [-9.668, 2.788, -7.684], [-15.465, 4.084, -7.809], [-3.86, 4.079, -7.725], [-11.62, 4.114, -7.711], [-7.723, 4.124, -7.7], [-11.616, 0.01, -5.78], [-13.551, 1.368, -5.822], [-7.73, 0.016, -5.772], [-9.674, 1.367, -5.8], [-3.862, -0.002, -5.794], [-5.794, 1.367, -5.812], [0.003, -0.017, -5.825], [-1.923, 1.361, -5.816], [-9.673, 2.736, -3.869], [-11.608, 4.104, -3.869], [-5.804, 2.736, -3.869], [-7.738, 4.104, -3.869], [-1.935, 2.736, -3.869], [-3.869, 4.104, -3.869], [-13.542, 2.736, -3.869], [0.0, 4.104, -3.869], [-7.738, 0.0, -1.935], [-9.673, 1.368, -1.935], [-3.869, 0.0, -1.935], [-5.804, 1.368, -1.935], [0.0, 0.0, -1.935], [-1.935, 1.368, -1.935], [-11.608, 0.0, -1.935], [-13.542, 1.368, -1.935], [-5.804, 2.736, 0.0], [-7.738, 4.104, 0.0], [-1.935, 2.736, 0.0], [-3.869, 4.104, 0.0], [-13.542, 2.736, 0.0], [0.0, 4.104, 0.0], [-9.673, 2.736, 0.0], [-11.608, 4.104, 0.0], [-3.869, 0.0, 1.935], [-5.804, 1.368, 1.935], [0.0, 0.0, 1.935], [-1.935, 1.368, 1.935], [-11.608, 0.0, 1.935], [-13.542, 1.368, 1.935], [-7.738, 0.0, 1.935], [-9.673, 1.368, 1.935], [-1.935, 2.736, 3.869], [-3.869, 4.104, 3.869], [-13.542, 2.736, 3.869], [0.0, 4.104, 3.869], [-9.673, 2.736, 3.869], [-11.608, 4.104, 3.869], [-5.804, 2.736, 3.869], [-7.738, 4.104, 3.869], [-0.003, 0.019, 5.761], [-1.95, 1.357, 5.791], [-11.589, 0.0, 5.789], [-13.532, 1.357, 5.791], [-7.742, -0.026, 5.842], [-9.656, 1.368, 5.834], [-3.894, 0.001, 5.788], [-5.826, 1.369, 5.834], [-15.482, 4.106, 7.664], [-3.898, 4.082, 7.709], [-11.59, 4.082, 7.71], [-1.947, 2.758, 7.68], [-13.542, 2.757, 7.681], [-7.744, 4.102, 7.857], [-5.832, 2.704, 7.792], [-9.657, 2.703, 7.793], [-0.009, 5.531, 9.519], [-3.847, 5.478, 9.595], [-11.648, 5.474, 9.597], [-13.555, 1.389, 9.611], [-1.938, 1.39, 9.61], [-5.801, 1.31, 9.762], [-9.695, 1.309, 9.763], [-7.748, 5.407, 9.868], [-0.01, 4.202, 11.433], [-3.8, 4.156, 11.528], [-11.696, 4.154, 11.533], [-13.615, 2.785, 11.497], [-1.884, 2.786, 11.496], [-9.874, 2.631, 11.712], [-5.622, 2.633, 11.71], [-7.747, 3.764, 11.779], [-0.009, 5.304, 13.489], [-3.338, 5.288, 13.538], [-12.155, 5.292, 13.541], [-1.666, 1.848, 13.676], [-13.834, 1.848, 13.678], [-4.986, 1.714, 13.818], [-10.51, 1.714, 13.822], [-7.742, 4.07, 13.955], [-0.01, 2.846, 15.556], [-12.337, 2.873, 15.593], [-3.159, 2.878, 15.59], [-6.23, 2.909, 15.694], [-9.268, 2.911, 15.696], [-1.594, 5.636, 15.692], [-13.903, 5.634, 15.694], [-7.752, 0.194, 15.788], [-4.71, 0.2, 15.822], [-10.788, 0.196, 15.828], [-13.937, 3.783, 16.791], [-1.561, 3.785, 16.789], [-0.009, 1.104, 16.837], [-3.14, 1.109, 16.879], [-4.671, 3.804, 16.882], [-12.356, 1.105, 16.886], [-10.828, 3.799, 16.889], [-7.749, 3.886, 16.944], [-6.235, 1.133, 16.967], [-9.264, 1.132, 16.97], [-0.008, 4.708, 18.129], [-1.561, 2.033, 18.145], [-13.932, 2.03, 18.146], [-3.081, 4.702, 18.182], [-12.414, 4.697, 18.186], [-10.844, 2.038, 18.242], [-4.651, 2.044, 18.236], [-7.748, 2.079, 18.251], [-6.185, 4.745, 18.244], [-9.31, 4.742, 18.25], [-12.41, 2.924, 19.552], [-10.87, 0.191, 19.557], [-0.01, 2.924, 19.511], [-13.951, 0.19, 19.5], [-3.081, 2.933, 19.546], [-1.544, 0.197, 19.499], [-6.187, 2.944, 19.592], [-4.622, 0.2, 19.548], [-9.307, 2.939, 19.598], [-7.748, 0.209, 19.564], [-0.008, 1.11, 20.846], [-13.953, 3.859, 20.853], [-3.08, 1.122, 20.871], [-1.541, 3.872, 20.854], [-6.189, 1.115, 20.887], [-4.627, 3.873, 20.877], [-9.304, 1.114, 20.9], [-7.746, 3.862, 20.901], [-12.416, 1.105, 20.876], [-10.865, 3.863, 20.892], [-13.952, 2.043, 22.184], [-12.412, 4.766, 22.198], [-1.54, 2.051, 22.181], [-0.005, 4.779, 22.181], [-4.642, 2.05, 22.184], [-3.087, 4.786, 22.185], [-7.742, 2.038, 22.194], [-6.186, 4.781, 22.194], [-10.862, 2.027, 22.193], [-9.305, 4.767, 22.203], [-1.54, 0.232, 23.495], [-0.0, 2.974, 23.502], [-4.638, 0.242, 23.496], [-3.093, 2.978, 23.493], [-7.75, 0.229, 23.497], [-6.2, 2.979, 23.502], [-10.858, 0.216, 23.508], [-9.308, 2.952, 23.504], [-13.948, 0.232, 23.502], [-12.401, 2.956, 23.507], [-0.016, 1.152, 24.834], [-13.932, 3.89, 24.853], [-3.091, 1.165, 24.809], [-1.556, 3.896, 24.838], [-6.189, 1.159, 24.816], [-4.643, 3.906, 24.825], [-9.304, 1.122, 24.827], [-7.768, 3.884, 24.831], [-12.397, 1.131, 24.841], [-10.845, 3.854, 24.842]]}, "structure_relaxed_in_r2scan": {"lattice_angstrom": [[0.0, 5.472, 0.0], [-15.477, 0.0, 0.0], [-1.215, -1.917, 44.349]], "species": ["Nb", "Nb", "Nb", "Nb", "Nb", "Nb", "Nb", "Nb", "Nb", "Nb", "C", "C", "C", "C", "C", "C", "C", "C", "C", "C", "Nb", "Nb", "Nb", "Nb", "Nb", "Nb", "Nb", "Nb", "Nb", "Nb", "P", "P", "P", "P", "P", "Al", "Al", "Al", "P", "Al", "Al", "Al", "Al", "P", "P", "P", "P", "Al", "P", "P", "P", "Al", "Al", "Al", "Al", "Al", "Al", "Al", "P", "P", "P", "P", "Al", "P", "Al", "P", "Al", "P", "Al", "P", "Al", "P", "Al", "P", "Al", "P", "Al", "P", "Al", "P", "Al", "P", "Al", "P", "Al", "P", "Al", "P", "Al", "P", "Al", "P", "Al", "P", "Al", "P", "Al", "P", "Al", "P", "Al", "P", "Al", "P", "Al", "P", "Al", "P", "Al", "P", "Al", "P", "Al", "P", "Al", "P", "Al", "P", "P", "P", "P", "Al", "Al", "P", "Al", "Al", "Al", "Al", "Al", "P", "P", "P", "P", "Al", "P", "P", "P", "Al", "Al", "Al", "Al", "P", "Al", "Al", "Al", "P", "P", "P", "P", "P", "Nb", "Nb", "Nb", "Nb", "Nb", "Nb", "Nb", "Nb", "Nb", "Nb", "C", "C", "C", "C", "C", "C", "C", "C", "C", "C", "Nb", "Nb", "Nb", "Nb", "Nb", "Nb", "Nb", "Nb", "Nb", "Nb", "C", "C", "C", "C", "C", "C", "C", "C", "C", "C", "Nb", "Nb", "Nb", "Nb", "Nb", "Nb", "Nb", "Nb", "Nb", "Nb", "C", "C", "C", "C", "C", "C", "C", "C", "C", "C", "Nb", "Nb", "Nb", "Nb", "Nb", "Nb", "Nb", "Nb", "Nb", "Nb", "C", "C", "C", "C", "C", "C", "C", "C", "C", "C"], "cartesian_positions_angstrom": [[-4.979, 1.242, -18.288], [-6.526, 3.961, -18.239], [-12.714, 3.941, -18.233], [-3.42, 3.983, -18.228], [-1.88, 1.299, -18.273], [-11.164, 1.22, -18.241], [-14.287, 1.237, -18.214], [-0.333, 4.001, -18.235], [-9.625, 3.947, -18.199], [-8.074, 1.242, -18.23], [-4.974, 4.901, -16.981], [-11.165, 4.841, -16.921], [-12.694, 2.145, -16.948], [-6.549, 2.157, -16.96], [-8.065, 4.861, -16.92], [-3.448, 2.212, -16.97], [-14.264, 4.897, -16.927], [-1.883, 4.931, -16.926], [-0.336, 2.185, -16.913], [-9.623, 2.121, -16.894], [-12.71, 0.335, -15.817], [-3.423, 0.404, -15.852], [-6.495, 0.363, -15.802], [-5.007, 3.096, -15.793], [-9.616, 0.296, -15.727], [-14.29, 3.099, -15.719], [-0.404, 0.314, -15.713], [-1.864, 3.032, -15.65], [-11.182, 2.988, -15.603], [-8.063, 3.002, -15.606], [-0.236, 4.116, -13.924], [-12.963, 1.927, -13.842], [-6.247, 2.024, -13.837], [-2.106, 1.263, -13.825], [-9.629, 1.881, -13.642], [-3.539, 4.464, -13.684], [-11.356, 5.544, -13.493], [-7.854, 5.581, -13.498], [-0.037, 3.839, -11.732], [-13.402, 2.749, -11.683], [-5.905, 2.785, -11.628], [-1.967, 2.424, -11.716], [-9.65, 2.896, -11.517], [-11.57, 4.261, -11.526], [-7.743, 4.289, -11.518], [-3.825, 3.904, -11.473], [-13.546, 1.36, -9.748], [-15.461, 5.398, -9.815], [-5.796, 1.38, -9.696], [-1.919, 1.251, -9.686], [-9.666, 1.462, -9.629], [-3.878, 5.432, -9.66], [-11.579, 5.549, -9.59], [-7.751, 5.557, -9.57], [-1.92, 2.706, -7.787], [-13.549, 2.72, -7.782], [-5.796, 2.738, -7.744], [-9.674, 2.791, -7.69], [-15.469, 4.091, -7.816], [-3.858, 4.082, -7.726], [-11.626, 4.12, -7.712], [-7.725, 4.124, -7.697], [-11.621, 0.012, -5.788], [-13.554, 1.374, -5.824], [-7.731, 0.017, -5.78], [-9.677, 1.371, -5.797], [-3.858, -0.001, -5.804], [-5.794, 1.371, -5.808], [0.001, -0.018, -5.838], [-1.923, 1.368, -5.823], [-9.673, 2.736, -3.869], [-11.608, 4.104, -3.869], [-5.804, 2.736, -3.869], [-7.738, 4.104, -3.869], [-1.935, 2.736, -3.869], [-3.869, 4.104, -3.869], [-13.542, 2.736, -3.869], [0.0, 4.104, -3.869], [-7.738, 0.0, -1.935], [-9.673, 1.368, -1.935], [-3.869, 0.0, -1.935], [-5.804, 1.368, -1.935], [0.0, 0.0, -1.935], [-1.935, 1.368, -1.935], [-11.608, 0.0, -1.935], [-13.542, 1.368, -1.935], [-5.804, 2.736, 0.0], [-7.738, 4.104, 0.0], [-1.935, 2.736, 0.0], [-3.869, 4.104, 0.0], [-13.542, 2.736, 0.0], [0.0, 4.104, 0.0], [-9.673, 2.736, 0.0], [-11.608, 4.104, 0.0], [-3.869, 0.0, 1.935], [-5.804, 1.368, 1.935], [0.0, 0.0, 1.935], [-1.935, 1.368, 1.935], [-11.608, 0.0, 1.935], [-13.542, 1.368, 1.935], [-7.738, 0.0, 1.935], [-9.673, 1.368, 1.935], [-1.935, 2.736, 3.869], [-3.869, 4.104, 3.869], [-13.542, 2.736, 3.869], [0.0, 4.104, 3.869], [-9.673, 2.736, 3.869], [-11.608, 4.104, 3.869], [-5.804, 2.736, 3.869], [-7.738, 4.104, 3.869], [-0.0, 0.022, 5.772], [-1.948, 1.365, 5.792], [-11.586, 0.004, 5.796], [-13.53, 1.365, 5.792], [-7.739, -0.023, 5.85], [-9.655, 1.376, 5.835], [-3.892, 0.005, 5.796], [-5.823, 1.376, 5.834], [-15.478, 4.118, 7.678], [-3.892, 4.096, 7.714], [-11.587, 4.096, 7.715], [-1.941, 2.767, 7.694], [-13.538, 2.766, 7.695], [-7.74, 4.117, 7.856], [-5.826, 2.716, 7.804], [-9.653, 2.715, 7.805], [-0.002, 5.528, 9.56], [-3.837, 5.49, 9.614], [-11.644, 5.489, 9.615], [-13.555, 1.403, 9.618], [-1.926, 1.404, 9.617], [-5.792, 1.327, 9.758], [-9.69, 1.327, 9.759], [-7.741, 5.428, 9.873], [-0.003, 4.211, 11.487], [-3.788, 4.154, 11.53], [-11.693, 4.154, 11.532], [-13.602, 2.776, 11.536], [-1.88, 2.775, 11.535], [-9.852, 2.659, 11.724], [-5.63, 2.659, 11.722], [-7.741, 3.8, 11.75], [-0.001, 5.361, 13.53], [-3.392, 5.284, 13.554], [-12.09, 5.279, 13.559], [-1.694, 1.803, 13.688], [-13.789, 1.811, 13.693], [-5.014, 1.75, 13.832], [-10.468, 1.748, 13.834], [-7.74, 4.123, 13.942], [-0.002, 2.837, 15.597], [-12.356, 2.876, 15.614], [-3.122, 2.877, 15.61], [-6.195, 2.93, 15.714], [-9.289, 2.933, 15.715], [-1.588, 5.659, 15.72], [-13.892, 5.659, 15.721], [-7.743, 0.18, 15.819], [-4.696, 0.226, 15.845], [-10.785, 0.227, 15.848], [-13.93, 3.808, 16.848], [-1.551, 3.81, 16.849], [-0.002, 1.102, 16.886], [-3.128, 1.117, 16.916], [-4.673, 3.839, 16.913], [-12.355, 1.114, 16.92], [-10.813, 3.836, 16.917], [-7.74, 3.891, 16.973], [-6.227, 1.142, 16.992], [-9.256, 1.14, 16.994], [-0.003, 4.744, 18.158], [-1.558, 2.02, 18.176], [-13.924, 2.017, 18.177], [-3.095, 4.739, 18.206], [-12.387, 4.735, 18.205], [-10.839, 2.051, 18.24], [-4.643, 2.057, 18.233], [-7.743, 2.082, 18.231], [-6.187, 4.784, 18.288], [-9.298, 4.778, 18.292], [-12.402, 2.941, 19.538], [-10.854, 0.211, 19.56], [-0.0, 2.936, 19.502], [-13.938, 0.197, 19.517], [-3.078, 2.948, 19.528], [-1.539, 0.202, 19.512], [-6.183, 2.959, 19.564], [-4.633, 0.218, 19.552], [-9.302, 2.954, 19.567], [-7.742, 0.224, 19.572], [-0.003, 1.114, 20.885], [-13.944, 3.856, 20.89], [-3.089, 1.125, 20.877], [-1.541, 3.869, 20.885], [-6.188, 1.139, 20.903], [-4.632, 3.863, 20.914], [-9.293, 1.14, 20.909], [-7.744, 3.857, 20.928], [-12.389, 1.119, 20.889], [-10.846, 3.857, 20.926], [-13.936, 2.042, 22.156], [-12.398, 4.77, 22.175], [-1.545, 2.048, 22.155], [0.001, 4.78, 22.154], [-4.636, 2.054, 22.163], [-3.085, 4.786, 22.16], [-7.743, 2.044, 22.176], [-6.187, 4.791, 22.166], [-10.846, 2.035, 22.175], [-9.3, 4.779, 22.181], [-1.534, 0.223, 23.416], [0.001, 2.975, 23.434], [-4.634, 0.249, 23.409], [-3.084, 2.965, 23.429], [-7.751, 0.239, 23.421], [-6.193, 2.973, 23.432], [-10.846, 0.224, 23.44], [-9.298, 2.952, 23.451], [-13.94, 0.222, 23.427], [-12.397, 2.951, 23.44], [-0.006, 1.149, 24.79], [-13.937, 3.872, 24.801], [-3.088, 1.154, 24.777], [-1.549, 3.889, 24.793], [-6.188, 1.154, 24.777], [-4.634, 3.899, 24.772], [-9.297, 1.131, 24.798], [-7.747, 3.876, 24.785], [-12.386, 1.133, 24.8], [-10.84, 3.844, 24.807]]}}, {"contact_face": "(111)", "contact_strains_percent": [1.8, -0.3], "area_angstrom2": 105.9, "formula": "C60Al75Nb72P78", "electron_barrier_eV": 0.42, "hole_barrier_eV": 1.84, "interface_energy_J_per_m2": 1.0, "k_mesh": [4, 2, 1], "largest_force_eV_per_angstrom": 0.118, "relaxation_settled": true, "thickest_mixed_layer_angstrom": 0.0, "contact_atoms": 132, "contact_atoms_over_3.6_angstrom_from_the_semiconductors": 87, "structure_from_the_learned_potential": {"lattice_angstrom": [[-7.738, 5.472, 0.0], [-3.869, -10.944, 0.0], [-2.149, -0.301, 44.45]], "species": ["Nb", "Nb", "Nb", "Nb", "Nb", "Nb", "Nb", "Nb", "Nb", "Nb", "Nb", "Nb", "C", "C", "C", "C", "C", "C", "C", "C", "C", "C", "C", "C", "Nb", "Nb", "Nb", "Nb", "Nb", "Nb", "Nb", "Nb", "Nb", "Nb", "Nb", "Nb", "P", "P", "P", "P", "P", "P", "P", "Al", "Al", "Al", "Al", "Al", "Al", "Al", "Al", "Al", "Al", "P", "P", "P", "P", "P", "P", "P", "P", "Al", "P", "Al", "P", "Al", "Al", "Al", "Al", "Al", "Al", "Al", "Al", "P", "P", "P", "P", "P", "Al", "P", "Al", "P", "Al", "P", "Al", "P", "Al", "P", "Al", "P", "Al", "P", "Al", "P", "Al", "P", "Al", "P", "Al", "P", "Al", "P", "Al", "P", "Al", "P", "Al", "P", "Al", "P", "Al", "P", "Al", "P", "Al", "P", "Al", "P", "Al", "P", "Al", "P", "Al", "P", "Al", "P", "Al", "P", "Al", "P", "Al", "P", "Al", "P", "Al", "P", "Al", "P", "Al", "P", "Al", "P", "Al", "P", "Al", "P", "Al", "P", "P", "P", "P", "P", "P", "Al", "Al", "Al", "Al", "Al", "Al", "Al", "Al", "P", "Al", "Al", "P", "P", "P", "P", "P", "P", "P", "P", "Al", "P", "Al", "Al", "Al", "Al", "Al", "Al", "Al", "Al", "Al", "P", "P", "P", "P", "P", "P", "Nb", "Nb", "Nb", "Nb", "Nb", "Nb", "Nb", "Nb", "Nb", "Nb", "Nb", "Nb", "C", "C", "C", "C", "C", "C", "C", "C", "C", "C", "C", "C", "Nb", "Nb", "Nb", "Nb", "Nb", "Nb", "Nb", "Nb", "Nb", "Nb", "Nb", "Nb", "C", "C", "C", "C", "C", "C", "C", "C", "C", "C", "C", "C", "Nb", "Nb", "Nb", "Nb", "Nb", "Nb", "Nb", "Nb", "Nb", "Nb", "Nb", "Nb", "C", "C", "C", "C", "C", "C", "C", "C", "C", "C", "C", "C", "Nb", "Nb", "Nb", "Nb", "Nb", "Nb", "Nb", "Nb", "Nb", "Nb", "Nb", "Nb", "C", "C", "C", "C", "C", "C", "C", "C", "C", "C", "C", "C"], "cartesian_positions_angstrom": [[-3.898, -4.93, -18.372], [-6.072, 0.061, -18.345], [-8.968, -1.328, -18.345], [-5.773, 3.302, -18.334], [-4.168, -8.171, -18.335], [-3.557, -1.762, -18.327], [-6.772, -6.298, -18.32], [-8.661, 1.915, -18.322], [-6.42, -3.114, -18.319], [-0.652, -0.342, -18.292], [-9.325, -4.479, -18.299], [-3.228, 1.479, -18.275], [-2.017, -5.078, -17.175], [-4.912, -6.466, -17.105], [-1.717, -1.891, -17.08], [-6.864, 1.756, -17.024], [-4.258, -0.096, -17.008], [-5.264, -9.613, -17.002], [-10.062, -2.82, -17.014], [-10.457, -5.943, -16.992], [-7.488, -4.634, -17.002], [-7.164, -1.445, -16.999], [-4.592, -3.299, -16.991], [-7.802, -7.804, -16.959], [-3.048, -6.552, -16.023], [-2.703, -3.454, -15.912], [-7.954, 0.2, -15.893], [-5.122, 1.596, -15.876], [-5.371, -1.612, -15.849], [-8.639, -6.173, -15.855], [-5.696, -4.824, -15.852], [-5.914, -7.915, -15.844], [-7.619, 3.483, -15.827], [-2.424, -0.241, -15.811], [-8.232, -3.0, -15.795], [-11.175, -4.263, -15.778], [-5.763, 3.195, -14.073], [-1.739, -2.132, -14.064], [-6.173, 0.19, -14.029], [-2.221, -5.109, -14.016], [-6.183, -3.259, -13.932], [-5.564, -9.46, -13.819], [-9.435, -4.192, -13.779], [-4.354, -6.4, -13.749], [-8.158, -1.255, -13.649], [-3.912, -0.442, -13.629], [-7.671, 5.105, -13.601], [-7.318, -5.621, -13.583], [-5.739, 3.03, -11.678], [-1.878, -2.513, -11.672], [-5.865, -2.685, -11.608], [-5.78, -8.408, -11.591], [-9.687, -2.988, -11.593], [-3.878, -7.061, -11.574], [-7.52, -6.807, -11.544], [-3.92, -1.338, -11.499], [-7.69, 4.295, -11.407], [-7.869, -1.518, -11.396], [-5.812, 1.447, -9.832], [-1.953, -4.062, -9.823], [-5.747, -4.118, -9.722], [-3.838, -5.506, -9.732], [-1.971, 1.322, -9.598], [-7.76, 0.087, -9.675], [-9.634, -4.183, -9.588], [-7.653, -5.485, -9.595], [-3.932, 0.039, -9.594], [-7.739, 5.521, -9.461], [-1.963, -2.756, -7.785], [-5.803, 2.724, -7.782], [-5.797, -2.736, -7.758], [-9.632, -2.702, -7.733], [-5.794, -8.188, -7.712], [-3.845, -6.83, -7.764], [-7.708, -1.321, -7.76], [-3.883, -1.368, -7.715], [-7.733, -6.855, -7.699], [-7.753, 4.052, -7.662], [-3.864, 0.006, -5.785], [-5.808, -4.104, -5.824], [-7.744, -5.463, -5.783], [-5.794, 1.372, -5.829], [-7.733, 5.475, -5.773], [-1.939, -4.107, -5.831], [-3.869, -5.473, -5.807], [-1.924, 1.367, -5.802], [-7.73, 0.009, -5.795], [-9.67, -4.091, -5.814], [-5.804, -8.208, -3.869], [-3.869, -1.368, -3.869], [-5.804, -2.736, -3.869], [-7.738, -6.84, -3.869], [-9.673, -2.736, -3.869], [-7.738, 4.104, -3.869], [-1.935, -2.736, -3.869], [-3.869, -6.84, -3.869], [-5.804, 2.736, -3.869], [-7.738, -1.368, -3.869], [-3.869, -5.472, -1.935], [-1.935, 1.368, -1.935], [-3.869, 0.0, -1.935], [-5.804, -4.104, -1.935], [-7.738, 0.0, -1.935], [-9.673, -4.104, -1.935], [0.0, 0.0, -1.935], [-1.935, -4.104, -1.935], [-7.738, -5.472, -1.935], [-5.804, 1.368, -1.935], [-1.935, -2.736, 0.0], [-3.869, -6.84, 0.0], [-5.804, -8.208, 0.0], [-3.869, -1.368, 0.0], [-5.804, 2.736, 0.0], [-7.738, -1.368, 0.0], [-9.673, -2.736, 0.0], [-7.738, 4.104, 0.0], [-5.804, -2.736, 0.0], [-7.738, -6.84, 0.0], [0.0, 0.0, 1.935], [-1.935, -4.104, 1.935], [-3.869, -5.472, 1.935], [-1.935, 1.368, 1.935], [-7.738, -5.472, 1.935], [-5.804, 1.368, 1.935], [-7.738, 0.0, 1.935], [-9.673, -4.104, 1.935], [-3.869, 0.0, 1.935], [-5.804, -4.104, 1.935], [-9.673, -2.736, 3.869], [-7.738, 4.104, 3.869], [-1.935, -2.736, 3.869], [-3.869, -6.84, 3.869], [-5.804, -2.736, 3.869], [-7.738, -6.84, 3.869], [-5.804, 2.736, 3.869], [-7.738, -1.368, 3.869], [-5.804, -8.208, 3.869], [-3.869, -1.368, 3.869], [-7.739, 0.001, 5.786], [-9.682, -4.113, 5.809], [-7.751, 5.476, 5.783], [-1.935, -4.111, 5.82], [-3.873, 0.005, 5.775], [-5.81, -4.108, 5.835], [-7.739, -5.478, 5.81], [-5.804, 1.367, 5.802], [-3.87, -5.473, 5.806], [-1.936, 1.377, 5.818], [-3.895, -1.397, 7.676], [-7.756, 4.084, 7.696], [-7.759, -1.385, 7.711], [-7.72, -6.855, 7.755], [-3.854, -6.806, 7.776], [-5.812, 2.751, 7.716], [-9.68, -2.747, 7.735], [-5.769, -8.198, 7.752], [-1.959, -2.742, 7.752], [-5.832, -2.765, 7.794], [-3.866, 0.082, 9.481], [-7.826, 0.046, 9.568], [-7.695, 5.433, 9.606], [-5.859, 1.318, 9.601], [-3.893, -5.415, 9.71], [-7.725, -5.549, 9.724], [-9.634, -4.177, 9.652], [-1.889, 1.338, 9.667], [-1.967, -4.03, 9.777], [-5.846, -4.096, 9.826], [-3.864, -1.238, 11.368], [-7.867, -1.296, 11.488], [-3.917, -6.957, 11.517], [-7.55, 4.091, 11.544], [-9.704, -2.774, 11.513], [-7.784, -7.063, 11.597], [-5.832, -2.498, 11.624], [-1.905, -2.487, 11.627], [-5.791, 2.488, 11.623], [-5.812, -8.39, 11.703], [-7.459, 5.336, 13.555], [-3.788, -0.555, 13.578], [-8.034, -0.627, 13.696], [-3.493, -6.596, 13.76], [-8.396, -6.487, 13.766], [-1.832, 1.141, 13.737], [-5.594, 1.31, 13.815], [-9.939, -3.456, 13.827], [-2.005, -2.628, 13.991], [-5.772, -2.285, 14.019], [-6.011, -5.453, 14.115], [-4.475, -8.676, 15.761], [-3.578, 0.99, 15.764], [-3.896, -2.212, 15.778], [-1.058, -0.886, 15.778], [-6.442, -0.421, 15.782], [-9.708, -5.038, 15.819], [-6.063, 2.814, 15.811], [-9.413, -1.793, 15.842], [-6.718, -3.639, 15.864], [-9.088, 1.364, 15.854], [-4.291, -5.5, 15.991], [-7.085, -6.743, 16.018], [-7.224, 1.287, 16.921], [-4.605, -0.545, 16.962], [-1.73, 0.802, 16.955], [-7.548, -1.926, 16.972], [-6.952, 4.442, 16.974], [-10.446, -3.324, 17.011], [-4.974, -3.74, 17.03], [-4.352, 2.609, 17.03], [-2.367, -5.599, 17.039], [-2.043, -2.423, 17.022], [-5.236, -7.036, 17.06], [-7.881, -5.135, 17.059], [-8.595, -3.457, 18.264], [-2.787, -0.705, 18.256], [-7.941, 2.919, 18.263], [-3.783, -10.284, 18.266], [-6.359, -8.517, 18.287], [-5.423, 1.085, 18.285], [-3.135, -3.908, 18.294], [-5.73, -2.057, 18.301], [-8.252, -0.27, 18.307], [-3.411, -7.116, 18.344], [-8.987, -6.653, 18.357], [-6.036, -5.285, 18.396], [-9.696, -4.955, 19.618], [-4.527, -8.634, 19.627], [-0.975, -0.874, 19.608], [-9.034, 1.421, 19.62], [-9.332, -1.771, 19.639], [-7.116, -6.819, 19.629], [-3.57, 0.932, 19.611], [-3.871, -2.22, 19.61], [-4.187, -5.435, 19.648], [-6.147, 2.76, 19.632], [-6.452, -0.406, 19.643], [-6.774, -3.587, 19.633], [-1.734, 0.808, 20.924], [-4.296, 2.627, 20.914], [-4.621, -0.562, 20.925], [-4.936, -3.74, 20.93], [-5.281, -6.955, 20.93], [-6.888, 4.463, 20.918], [-7.21, 1.265, 20.924], [-7.52, -1.917, 20.928], [-7.856, -5.115, 20.921], [-2.054, -2.372, 20.93], [-2.366, -5.561, 20.935], [-10.427, -3.291, 20.93], [-3.764, -10.278, 22.195], [-6.346, -8.463, 22.223], [-2.791, -0.697, 22.214], [-3.107, -3.883, 22.222], [-3.441, -7.084, 22.21], [-8.916, -6.643, 22.204], [-5.371, 1.12, 22.224], [-5.687, -2.064, 22.23], [-6.017, -5.261, 22.211], [-7.946, 2.946, 22.21], [-8.274, -0.24, 22.23], [-8.591, -3.442, 22.211], [-3.537, 0.97, 23.511], [-6.12, 2.805, 23.517], [-6.44, -0.378, 23.52], [-6.758, -3.573, 23.5], [-7.082, -6.769, 23.499], [-0.956, -0.839, 23.492], [-9.02, 1.454, 23.515], [-9.35, -1.761, 23.494], [-9.674, -4.958, 23.486], [-3.846, -2.199, 23.505], [-4.175, -5.395, 23.495], [-4.5, -8.595, 23.494], [-1.692, 0.822, 24.799], [-4.282, 2.654, 24.809], [-4.622, -0.527, 24.823], [-4.917, -3.722, 24.789], [-5.244, -6.928, 24.792], [-6.871, 4.486, 24.799], [-7.19, 1.306, 24.819], [-7.519, -1.913, 24.792], [-7.857, -5.098, 24.781], [-2.018, -2.323, 24.813], [-2.338, -5.557, 24.796], [-10.403, -3.3, 24.795]]}, "structure_relaxed_in_r2scan": {"lattice_angstrom": [[-7.738, 5.472, 0.0], [-3.869, -10.944, 0.0], [-2.146, -0.212, 44.466]], "species": ["Nb", "Nb", "Nb", "Nb", "Nb", "Nb", "Nb", "Nb", "Nb", "Nb", "Nb", "Nb", "C", "C", "C", "C", "C", "C", "C", "C", "C", "C", "C", "C", "Nb", "Nb", "Nb", "Nb", "Nb", "Nb", "Nb", "Nb", "Nb", "Nb", "Nb", "Nb", "P", "P", "P", "P", "P", "P", "P", "Al", "Al", "Al", "Al", "Al", "Al", "Al", "Al", "Al", "Al", "P", "P", "P", "P", "P", "P", "P", "P", "Al", "P", "Al", "P", "Al", "Al", "Al", "Al", "Al", "Al", "Al", "Al", "P", "P", "P", "P", "P", "Al", "P", "Al", "P", "Al", "P", "Al", "P", "Al", "P", "Al", "P", "Al", "P", "Al", "P", "Al", "P", "Al", "P", "Al", "P", "Al", "P", "Al", "P", "Al", "P", "Al", "P", "Al", "P", "Al", "P", "Al", "P", "Al", "P", "Al", "P", "Al", "P", "Al", "P", "Al", "P", "Al", "P", "Al", "P", "Al", "P", "Al", "P", "Al", "P", "Al", "P", "Al", "P", "Al", "P", "Al", "P", "Al", "P", "Al", "P", "Al", "P", "P", "P", "P", "P", "P", "Al", "Al", "Al", "Al", "Al", "Al", "Al", "Al", "P", "Al", "Al", "P", "P", "P", "P", "P", "P", "P", "P", "Al", "P", "Al", "Al", "Al", "Al", "Al", "Al", "Al", "Al", "Al", "P", "P", "P", "P", "P", "P", "Nb", "Nb", "Nb", "Nb", "Nb", "Nb", "Nb", "Nb", "Nb", "Nb", "Nb", "Nb", "C", "C", "C", "C", "C", "C", "C", "C", "C", "C", "C", "C", "Nb", "Nb", "Nb", "Nb", "Nb", "Nb", "Nb", "Nb", "Nb", "Nb", "Nb", "Nb", "C", "C", "C", "C", "C", "C", "C", "C", "C", "C", "C", "C", "Nb", "Nb", "Nb", "Nb", "Nb", "Nb", "Nb", "Nb", "Nb", "Nb", "Nb", "Nb", "C", "C", "C", "C", "C", "C", "C", "C", "C", "C", "C", "C", "Nb", "Nb", "Nb", "Nb", "Nb", "Nb", "Nb", "Nb", "Nb", "Nb", "Nb", "Nb", "C", "C", "C", "C", "C", "C", "C", "C", "C", "C", "C", "C"], "cartesian_positions_angstrom": [[-3.844, -5.12, -18.397], [-6.063, -0.09, -18.39], [-8.94, -1.497, -18.342], [-5.765, 3.094, -18.39], [-4.154, -8.311, -18.388], [-3.516, -1.927, -18.331], [-6.706, -6.46, -18.376], [-8.654, 1.736, -18.328], [-6.396, -3.28, -18.32], [-0.605, -0.519, -18.323], [-9.308, -4.641, -18.331], [-3.191, 1.28, -18.309], [-1.99, -5.25, -17.145], [-4.882, -6.646, -17.076], [-1.691, -2.086, -17.094], [-6.832, 1.589, -17.068], [-4.243, -0.274, -17.048], [-5.207, -9.789, -17.058], [-10.025, -2.965, -17.049], [-10.41, -6.117, -17.063], [-7.464, -4.821, -17.078], [-7.148, -1.631, -17.04], [-4.568, -3.462, -17.028], [-7.755, -7.991, -17.065], [-3.022, -6.73, -15.979], [-2.737, -3.648, -15.894], [-7.897, 0.031, -15.912], [-5.088, 1.432, -15.908], [-5.355, -1.74, -15.86], [-8.573, -6.397, -15.987], [-5.677, -4.978, -15.871], [-5.936, -8.146, -15.898], [-7.544, 3.33, -15.862], [-2.397, -0.407, -15.857], [-8.193, -3.22, -15.802], [-11.124, -4.43, -15.873], [-5.679, 3.137, -14.104], [-1.73, -2.255, -14.087], [-6.073, 0.05, -14.037], [-2.053, -5.301, -14.019], [-6.104, -3.489, -13.875], [-5.714, -9.614, -13.742], [-9.614, -4.068, -13.681], [-4.307, -6.014, -13.692], [-7.972, -1.403, -13.661], [-3.78, -0.326, -13.564], [-7.722, 5.057, -13.616], [-7.644, -5.531, -13.606], [-5.723, 3.001, -11.708], [-1.865, -2.537, -11.69], [-5.827, -2.761, -11.594], [-5.841, -8.369, -11.645], [-9.795, -2.88, -11.6], [-3.976, -6.951, -11.566], [-7.572, -6.753, -11.566], [-3.9, -1.378, -11.496], [-7.681, 4.254, -11.421], [-7.835, -1.587, -11.387], [-5.796, 1.43, -9.847], [-1.95, -4.089, -9.836], [-5.759, -4.119, -9.665], [-3.864, -5.504, -9.692], [-1.978, 1.342, -9.638], [-7.743, 0.064, -9.717], [-9.68, -4.138, -9.612], [-7.697, -5.456, -9.619], [-3.916, 0.017, -9.619], [-7.755, 5.524, -9.5], [-1.958, -2.766, -7.807], [-5.808, 2.721, -7.807], [-5.81, -2.716, -7.744], [-9.643, -2.703, -7.734], [-5.806, -8.188, -7.736], [-3.854, -6.836, -7.737], [-7.723, -1.309, -7.761], [-3.876, -1.372, -7.716], [-7.748, -6.846, -7.718], [-7.759, 4.057, -7.681], [-3.864, 0.005, -5.795], [-5.814, -4.102, -5.815], [-7.748, -5.468, -5.796], [-5.795, 1.376, -5.835], [-7.738, 5.472, -5.789], [-1.944, -4.104, -5.831], [-3.874, -5.468, -5.803], [-1.929, 1.372, -5.808], [-7.734, 0.014, -5.802], [-9.673, -4.094, -5.81], [-5.804, -8.208, -3.869], [-3.869, -1.368, -3.869], [-5.804, -2.736, -3.869], [-7.738, -6.84, -3.869], [-9.673, -2.736, -3.869], [-7.738, 4.104, -3.869], [-1.935, -2.736, -3.869], [-3.869, -6.84, -3.869], [-5.804, 2.736, -3.869], [-7.738, -1.368, -3.869], [-3.869, -5.472, -1.935], [-1.935, 1.368, -1.935], [-3.869, 0.0, -1.935], [-5.804, -4.104, -1.935], [-7.738, 0.0, -1.935], [-9.673, -4.104, -1.935], [0.0, 0.0, -1.935], [-1.935, -4.104, -1.935], [-7.738, -5.472, -1.935], [-5.804, 1.368, -1.935], [-1.935, -2.736, 0.0], [-3.869, -6.84, 0.0], [-5.804, -8.208, 0.0], [-3.869, -1.368, 0.0], [-5.804, 2.736, 0.0], [-7.738, -1.368, 0.0], [-9.673, -2.736, 0.0], [-7.738, 4.104, 0.0], [-5.804, -2.736, 0.0], [-7.738, -6.84, 0.0], [0.0, 0.0, 1.935], [-1.935, -4.104, 1.935], [-3.869, -5.472, 1.935], [-1.935, 1.368, 1.935], [-7.738, -5.472, 1.935], [-5.804, 1.368, 1.935], [-7.738, 0.0, 1.935], [-9.673, -4.104, 1.935], [-3.869, 0.0, 1.935], [-5.804, -4.104, 1.935], [-9.673, -2.736, 3.869], [-7.738, 4.104, 3.869], [-1.935, -2.736, 3.869], [-3.869, -6.84, 3.869], [-5.804, -2.736, 3.869], [-7.738, -6.84, 3.869], [-5.804, 2.736, 3.869], [-7.738, -1.368, 3.869], [-5.804, -8.208, 3.869], [-3.869, -1.368, 3.869], [-7.736, 0.006, 5.793], [-9.683, -4.102, 5.807], [-7.751, 5.479, 5.791], [-1.933, -4.1, 5.824], [-3.874, 0.01, 5.784], [-5.809, -4.096, 5.838], [-7.737, -5.466, 5.806], [-5.806, 1.378, 5.809], [-3.87, -5.463, 5.81], [-1.935, 1.382, 5.819], [-3.893, -1.383, 7.686], [-7.756, 4.097, 7.707], [-7.751, -1.369, 7.716], [-7.715, -6.847, 7.732], [-3.857, -6.784, 7.779], [-5.808, 2.762, 7.737], [-9.681, -2.721, 7.734], [-5.766, -8.188, 7.759], [-1.956, -2.732, 7.771], [-5.826, -2.755, 7.811], [-3.866, 0.095, 9.508], [-7.798, 0.047, 9.598], [-7.701, 5.46, 9.625], [-5.847, 1.352, 9.636], [-3.881, -5.405, 9.738], [-7.722, -5.543, 9.7], [-9.623, -4.163, 9.622], [-1.903, 1.367, 9.679], [-1.946, -4.026, 9.79], [-5.843, -4.081, 9.84], [-3.858, -1.241, 11.381], [-7.847, -1.278, 11.515], [-3.882, -6.973, 11.504], [-7.568, 4.138, 11.562], [-9.665, -2.788, 11.51], [-7.813, -7.026, 11.569], [-5.826, -2.494, 11.666], [-1.888, -2.48, 11.641], [-5.832, 2.514, 11.69], [-5.82, -8.348, 11.73], [-7.518, 5.423, 13.56], [-3.747, -0.541, 13.585], [-7.956, -0.296, 13.655], [-3.44, -6.68, 13.753], [-8.126, -6.032, 13.666], [-1.853, 1.224, 13.734], [-5.619, 1.263, 13.808], [-9.88, -3.511, 13.784], [-1.958, -2.641, 14.004], [-5.742, -2.308, 14.044], [-5.843, -5.418, 14.061], [-4.436, -8.718, 15.82], [-3.554, 0.962, 15.806], [-3.842, -2.262, 15.799], [-0.989, -0.965, 15.833], [-6.376, -0.479, 15.82], [-9.647, -5.076, 15.812], [-6.039, 2.71, 15.864], [-9.323, -1.861, 15.828], [-6.626, -3.699, 15.888], [-9.013, 1.323, 15.871], [-4.222, -5.549, 15.981], [-7.011, -6.809, 15.968], [-7.168, 1.219, 16.992], [-4.551, -0.605, 17.01], [-1.697, 0.73, 17.003], [-7.494, -1.967, 17.003], [-6.875, 4.385, 16.994], [-10.383, -3.368, 17.022], [-4.908, -3.802, 17.059], [-4.295, 2.576, 17.025], [-2.304, -5.67, 17.036], [-1.999, -2.457, 17.053], [-5.18, -7.063, 17.075], [-7.816, -5.218, 17.064], [-8.547, -3.548, 18.273], [-2.766, -0.769, 18.297], [-7.9, 2.872, 18.31], [-3.716, -10.358, 18.283], [-6.308, -8.538, 18.284], [-5.341, 1.056, 18.318], [-3.076, -3.966, 18.288], [-5.646, -2.162, 18.332], [-8.221, -0.315, 18.31], [-3.385, -7.167, 18.347], [-8.905, -6.706, 18.327], [-5.981, -5.366, 18.393], [-9.633, -5.03, 19.621], [-4.475, -8.69, 19.627], [-0.933, -0.919, 19.604], [-8.978, 1.344, 19.627], [-9.292, -1.835, 19.618], [-7.055, -6.864, 19.645], [-3.504, 0.895, 19.615], [-3.826, -2.294, 19.622], [-4.14, -5.493, 19.636], [-6.09, 2.722, 19.625], [-6.4, -0.471, 19.626], [-6.723, -3.654, 19.626], [-1.69, 0.747, 20.968], [-4.258, 2.568, 20.961], [-4.577, -0.611, 20.97], [-4.888, -3.814, 20.984], [-5.203, -7.022, 20.972], [-6.849, 4.382, 20.953], [-7.14, 1.196, 20.975], [-7.498, -1.983, 20.947], [-7.795, -5.162, 20.965], [-1.988, -2.442, 20.938], [-2.352, -5.64, 20.975], [-10.354, -3.367, 20.955], [-3.71, -10.35, 22.21], [-6.294, -8.53, 22.208], [-2.746, -0.778, 22.214], [-3.072, -3.96, 22.216], [-3.388, -7.16, 22.217], [-8.882, -6.696, 22.217], [-5.327, 1.051, 22.215], [-5.653, -2.141, 22.219], [-5.972, -5.328, 22.216], [-7.912, 2.887, 22.217], [-8.222, -0.316, 22.213], [-8.556, -3.51, 22.21], [-3.523, 0.9, 23.46], [-6.082, 2.708, 23.472], [-6.372, -0.458, 23.48], [-6.76, -3.649, 23.478], [-7.028, -6.859, 23.447], [-0.938, -0.917, 23.479], [-8.98, 1.356, 23.442], [-9.304, -1.839, 23.448], [-9.62, -5.022, 23.484], [-3.783, -2.285, 23.475], [-4.151, -5.492, 23.491], [-4.454, -8.657, 23.456], [-1.671, 0.758, 24.809], [-4.25, 2.57, 24.805], [-4.577, -0.625, 24.815], [-4.895, -3.803, 24.802], [-5.205, -6.996, 24.801], [-6.835, 4.401, 24.79], [-7.154, 1.212, 24.809], [-7.479, -1.984, 24.81], [-7.796, -5.179, 24.796], [-1.993, -2.43, 24.813], [-2.308, -5.63, 24.805], [-10.368, -3.358, 24.809]]}}, {"contact_face": "(110)", "contact_strains_percent": [-0.3, -0.3], "area_angstrom2": 42.3, "formula": "C18Al28Nb24P28", "electron_barrier_eV": 0.92, "hole_barrier_eV": 1.34, "interface_energy_J_per_m2": 1.33, "k_mesh": [6, 4, 1], "largest_force_eV_per_angstrom": 0.087, "relaxation_settled": true, "thickest_mixed_layer_angstrom": 0.0, "contact_atoms": 42, "contact_atoms_over_3.6_angstrom_from_the_semiconductors": 24, "structure_from_the_learned_potential": {"lattice_angstrom": [[0.0, 5.472, 0.0], [-7.738, 0.0, 0.0], [-3.254, 1.788, 39.225]], "species": ["C", "C", "C", "Nb", "Nb", "Nb", "Nb", "Nb", "Nb", "C", "C", "C", "Nb", "Nb", "Nb", "P", "Al", "Al", "P", "Al", "P", "P", "Al", "P", "Al", "P", "Al", "Al", "Al", "P", "P", "Al", "P", "Al", "P", "Al", "P", "Al", "P", "Al", "P", "Al", "P", "Al", "P", "Al", "P", "Al", "P", "Al", "P", "Al", "P", "Al", "P", "Al", "P", "Al", "P", "P", "P", "Al", "Al", "Al", "P", "Al", "P", "P", "Al", "Al", "P", "Nb", "Nb", "Nb", "C", "C", "C", "Nb", "Nb", "Nb", "Nb", "Nb", "Nb", "C", "C", "C", "Nb", "Nb", "Nb", "C", "C", "C", "Nb", "Nb", "Nb", "C", "C", "C"], "cartesian_positions_angstrom": [[-6.062, 4.859, -18.186], [-0.923, 3.028, -18.194], [-3.521, 1.182, -18.197], [-2.215, 4.842, -18.139], [-7.349, 1.224, -18.115], [-4.779, 3.026, -18.096], [-2.243, 2.109, -16.702], [-4.779, 0.241, -16.681], [-7.366, 3.976, -16.674], [-0.947, 0.3, -16.619], [-3.455, 3.942, -16.535], [-6.053, 2.119, -16.521], [-7.589, 1.451, -15.168], [-2.039, 4.738, -15.152], [-4.75, 2.923, -15.051], [-2.259, 1.749, -13.996], [-6.837, 4.537, -13.946], [-4.164, 5.421, -13.578], [-5.952, 1.415, -13.278], [-1.949, 2.757, -11.735], [-0.001, 4.112, -11.71], [-3.868, 4.141, -11.558], [-5.825, 2.774, -11.387], [-1.922, 1.389, -9.772], [-0.001, 5.477, -9.743], [-5.794, 1.336, -9.558], [-3.84, 5.489, -9.621], [-1.917, 2.732, -7.778], [-5.808, 2.751, -7.68], [-0.003, 4.119, -7.78], [-3.852, 4.093, -7.718], [-3.856, 0.006, -5.793], [-5.804, 1.357, -5.782], [-0.006, -0.004, -5.812], [-1.926, 1.376, -5.828], [-1.935, 2.736, -3.869], [-3.869, 4.104, -3.869], [-5.804, 2.736, -3.869], [0.0, 4.104, -3.869], [0.0, 0.0, -1.935], [-1.935, 1.368, -1.935], [-3.869, 0.0, -1.935], [-5.804, 1.368, -1.935], [-5.804, 2.736, 0.0], [0.0, 4.104, 0.0], [-1.935, 2.736, 0.0], [-3.869, 4.104, 0.0], [-3.869, 0.0, 1.935], [-5.804, 1.368, 1.935], [0.0, 0.0, 1.935], [-1.935, 1.368, 1.935], [-1.935, 2.736, 3.869], [-3.869, 4.104, 3.869], [-5.804, 2.736, 3.869], [0.0, 4.104, 3.869], [0.01, -0.017, 5.83], [-1.923, 1.351, 5.788], [-3.886, 0.021, 5.765], [-5.82, 1.383, 5.838], [-3.876, 4.062, 7.63], [-7.739, 4.12, 7.831], [-1.918, 2.748, 7.688], [-5.823, 2.731, 7.809], [-3.907, 5.5, 9.458], [-1.951, 1.394, 9.622], [-0.037, 5.478, 9.8], [-5.828, 1.358, 9.772], [-4.055, 4.134, 11.342], [-2.265, 2.667, 11.647], [-4.937, 1.767, 12.01], [-0.357, 4.465, 12.06], [-2.843, 5.624, 13.115], [-0.134, 1.968, 13.215], [-5.685, 4.158, 13.23], [-4.15, 4.823, 14.586], [-1.551, 1.174, 14.602], [-6.783, 3.005, 14.684], [-2.874, 2.944, 14.739], [-5.461, 1.208, 14.738], [-0.338, 4.816, 14.768], [-2.876, 0.258, 16.163], [-5.446, 3.926, 16.177], [-0.308, 2.075, 16.202], [-1.622, 3.882, 16.26], [-6.758, 0.259, 16.264], [-4.158, 2.093, 16.253], [-0.313, 4.816, 17.866], [-5.451, 1.177, 17.829], [-2.891, 2.992, 17.846], [-1.598, 1.168, 17.836], [-6.749, 2.994, 17.829], [-4.163, 4.825, 17.833], [-0.308, 2.079, 19.45], [-5.464, 3.905, 19.426], [-2.876, 0.265, 19.455], [-1.585, 3.908, 19.469], [-6.754, 0.255, 19.445], [-4.171, 2.081, 19.463]]}, "structure_relaxed_in_r2scan": {"lattice_angstrom": [[0.0, 5.472, 0.0], [-7.738, 0.0, 0.0], [-3.239, 1.814, 39.263]], "species": ["C", "C", "C", "Nb", "Nb", "Nb", "Nb", "Nb", "Nb", "C", "C", "C", "Nb", "Nb", "Nb", "P", "Al", "Al", "P", "Al", "P", "P", "Al", "P", "Al", "P", "Al", "Al", "Al", "P", "P", "Al", "P", "Al", "P", "Al", "P", "Al", "P", "Al", "P", "Al", "P", "Al", "P", "Al", "P", "Al", "P", "Al", "P", "Al", "P", "Al", "P", "Al", "P", "Al", "P", "P", "P", "Al", "Al", "Al", "P", "Al", "P", "P", "Al", "Al", "P", "Nb", "Nb", "Nb", "C", "C", "C", "Nb", "Nb", "Nb", "Nb", "Nb", "Nb", "C", "C", "C", "Nb", "Nb", "Nb", "C", "C", "C", "Nb", "Nb", "Nb", "C", "C", "C"], "cartesian_positions_angstrom": [[-6.106, 4.853, -18.206], [-0.96, 3.023, -18.218], [-3.56, 1.176, -18.199], [-2.259, 4.841, -18.189], [-7.391, 1.208, -18.191], [-4.828, 3.01, -18.157], [-2.274, 2.108, -16.736], [-4.847, 0.244, -16.726], [-7.386, 3.95, -16.707], [-0.965, 0.281, -16.634], [-3.489, 3.956, -16.563], [-6.099, 2.103, -16.556], [-7.662, 1.439, -15.188], [-2.108, 4.757, -15.164], [-4.805, 2.942, -15.125], [-2.365, 1.743, -14.051], [-6.809, 4.551, -13.957], [-4.213, 5.326, -13.493], [-5.968, 1.428, -13.317], [-1.96, 2.739, -11.787], [-0.016, 4.103, -11.74], [-3.866, 4.112, -11.487], [-5.83, 2.774, -11.416], [-1.92, 1.393, -9.788], [-0.008, 5.466, -9.766], [-5.8, 1.331, -9.58], [-3.834, 5.491, -9.604], [-1.921, 2.732, -7.796], [-5.816, 2.746, -7.699], [-0.009, 4.12, -7.789], [-3.858, 4.093, -7.707], [-3.859, 0.004, -5.795], [-5.808, 1.36, -5.786], [-0.009, -0.007, -5.822], [-1.929, 1.378, -5.832], [-1.935, 2.736, -3.869], [-3.869, 4.104, -3.869], [-5.804, 2.736, -3.869], [0.0, 4.104, -3.869], [0.0, 0.0, -1.935], [-1.935, 1.368, -1.935], [-3.869, 0.0, -1.935], [-5.804, 1.368, -1.935], [-5.804, 2.736, 0.0], [0.0, 4.104, 0.0], [-1.935, 2.736, 0.0], [-3.869, 4.104, 0.0], [-3.869, 0.0, 1.935], [-5.804, 1.368, 1.935], [0.0, 0.0, 1.935], [-1.935, 1.368, 1.935], [-1.935, 2.736, 3.869], [-3.869, 4.104, 3.869], [-5.804, 2.736, 3.869], [0.0, 4.104, 3.869], [0.016, -0.012, 5.84], [-1.921, 1.353, 5.777], [-3.884, 0.018, 5.775], [-5.816, 1.389, 5.842], [-3.87, 4.063, 7.644], [-7.726, 4.135, 7.842], [-1.898, 2.756, 7.671], [-5.82, 2.73, 7.824], [-3.901, 5.508, 9.478], [-1.939, 1.378, 9.557], [-0.031, 5.475, 9.845], [-5.825, 1.364, 9.795], [-4.051, 4.157, 11.373], [-2.288, 2.606, 11.56], [-4.887, 1.808, 12.015], [-0.437, 4.475, 12.102], [-2.886, 5.657, 13.184], [-0.2, 2.013, 13.23], [-5.741, 4.158, 13.246], [-4.185, 4.828, 14.613], [-1.572, 1.211, 14.625], [-6.784, 3.01, 14.69], [-2.928, 2.973, 14.779], [-5.47, 1.205, 14.767], [-0.358, 4.829, 14.782], [-2.908, 0.259, 16.216], [-5.477, 3.933, 16.236], [-0.338, 2.099, 16.253], [-1.644, 3.898, 16.254], [-6.781, 0.275, 16.274], [-4.181, 2.11, 16.265], [-0.33, 4.821, 17.877], [-5.473, 1.196, 17.83], [-2.912, 3.008, 17.848], [-1.616, 1.181, 17.881], [-6.778, 3.01, 17.886], [-4.198, 4.838, 17.877], [-0.32, 2.09, 19.484], [-5.496, 3.911, 19.444], [-2.901, 0.289, 19.476], [-1.619, 3.925, 19.446], [-6.775, 0.27, 19.435], [-4.195, 2.102, 19.432]]}}], "notes_on_the_results": {"notes": ["in cell 1 the two interfaces together are rich in the semiconductor's anions, as the search could choose among a face's endings and add atoms; a real contact with fewer to draw on could have another barrier", "the search could add or remove atoms at the chemical potentials given, as if from a reservoir, and the interface energy includes what that gained; had the two crystals been their only source, with pure elements left over, the same cells would give 1.90 J/m², or less if those elements reacted in turn"]}, "run_times": ["structure search with the learned potential PET-MAD, 5 runs (98 to 285 atoms): 396 to 1,348 s each on 16 vCPUs (AMD EPYC).", "r²SCAN relaxation in our DFT code, 3 runs (98 to 285 atoms): 73 to 1,124 s each on 16 vCPUs (AMD EPYC, Intel Xeon).", "r²SCAN single point in our DFT code (230 atoms): 1,385 s on 16 vCPUs (AMD EPYC).", "r²SCAN single point in our DFT code (285 atoms): 125 s on 60 vCPUs (Intel Xeon).", "r²SCAN single point in our DFT code (98 atoms): 79 s on 16 vCPUs (AMD EPYC)."]}